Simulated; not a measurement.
{"formula": "Sb2S3", "space_group": "Pnma", "property": "point defect", "of": {"defect": "Te on Sb's site", "site": ["Sb", "4c", 0.029, 0.25, 0.1734]}, "method": {"name": "r²SCAN+rVV10 supercell at one k-point, searched from several starting structures in PBEsol, corrected for its size, and set against HSE06's band edges, with the energies of the states that are stable or nearly so from a larger supercell of 120 atoms", "program": "VASP 6.6.1, with our DFT code for the band edges and the permittivity, and pydefect 0.10.1 for the correction", "known_error": "Twenty donors' levels were 0.15 eV from measured ones on average, but the seven deeper than 0.1 eV were 0.4 off and the worst 1.4; formation energies were 0.5 eV off for Schottky and Frenkel pairs, nearly all in halides, and a like calculation of neutral oxygen vacancies was 0.8 eV off; those tests had no larger supercell."}, "notes": ["Only the nearest neighbours are listed, so longer bonds may be left out. An element's sites are numbered in the order in which the structure lists them.", "The remaining notes are on the crystal's structure and ground state.", "The gap in r²SCAN+rVV10 is typically 20 to 30% too narrow, by our tests."], "caution": "The crystal's structure or ground state is in some doubt; see the notes after the results.", "structure": {"cell": {"a": 11.472, "b": 3.841, "c": 11.215}, "sites": [["Sb", "4c", 0.029, 0.25, 0.1734], ["Sb", "4c", 0.3525, 0.25, 0.9652], ["S", "4c", 0.0496, 0.25, 0.6224], ["S", "4c", 0.2048, 0.25, 0.3092], ["S", "4c", 0.376, 0.25, 0.5607]], "relaxed_in": "r²SCAN+rVV10", "starting_structure": "a measured one from the Crystallography Open Database"}, "values": {"host_band_gap_eV": 1.82, "stable_charges": [1, -1], "transition_levels": [{"charges": "+1/-1", "above_valence_band_eV": 1.03, "below_conduction_band_eV": 0.79}], "formation_energy_with_fermi_level_at_valence_band_top_eV": {"+1": -0.51, "0": 0.67, "-1": 1.56}, "formation_energy_with_fermi_level_in_mid_gap_eV": 0.41, "growth_for_these_energies": {"favours_the_defect": "most", "chemical_potentials_from_elements_at_0_K_eV": {"Te": 0.0, "Sb": -0.8}, "in_equilibrium_with": ["elemental S", "elemental Te"]}, "capture_of_a_carrier": {"charge_before": 0, "captures": "electron", "zero_phonon_line_eV": 0.93, "relaxation_energy_eV": 0.48, "mean_phonon_energy_meV": 21, "huang_rhys_factor": 22.7, "classical_barrier_to_nonradiative_capture_eV": 0.11, "emission_peak_if_radiative_eV": 0.46, "emission_width_at_300_K_eV": 0.38}}, "ground_state": {"method": "r²SCAN+rVV10", "program": "our DFT code", "energy_above_hull_meV_per_atom": 0, "magnetic_order": "none"}, "notes_on_the_results": {"notes": ["Charges from +1 to −1 were calculated, in a supercell of 60 atoms whose images lie 11.2 Å apart. There, at one mean-value k-point, away from Γ, VASP relaxed 24 defect structures with PBEsol, and then, with r²SCAN+rVV10, the best at each charge that the defect held. A relaxation stops, often at its first step in the second functional, once it is predicted to gain under 4 meV more in the first or 8 meV in the second, and that gain is counted. One that runs out of steps may have up to 50 meV left. The size correction (after Kumagai and Oba) uses a static permittivity of 11 to 124 by axis. Each of two sites of Sb had its own search through the charges. The numbers here are for the site Sb1, on which the defect costs least in r²SCAN+rVV10, to within 0.05 eV, at a charge of −1.", "Aligned by the mean electrostatic potential, HSE06's valence-band top lies 0.21 eV below r²SCAN+rVV10's, and its conduction-band bottom 0.17 eV above r²SCAN+rVV10's, whose gap is 1.45 eV with the supercell's settings. These values leave out spin–orbit coupling, which narrows the ground state's gap by 0.05 eV. Unless it is said below, a deep level stays put while those edges move, so its depth changes by that edge's shift.", "With r²SCAN+rVV10, VASP also relaxed the states that are stable or nearly so in a larger supercell, of 120 atoms whose images lie 16.0 Å apart, and corrected them likewise. That changed their energies by +0.01 eV at +1, −0.01 eV at 0, 0.00 eV at 0 with the electron trapped and +0.03 eV at −1. The results include those changes, while the structures, the relaxation that follows a capture and any other state's energy are the first cell's. Counting from the valence-band top, the first cell alone gave (+1/−1) at 1.02 eV.", "The level (+1/−1) takes more than one electron at once (negative U), and there the charge 0 lies 0.14 eV higher.", "At a charge of +1, it has 3 S at 2.42 to 2.46 Å, where Sb had 3 S at 2.54 Å. At a charge of −1, it has 3 S at 2.44 to 2.93 Å, where Sb had 3 S at 2.54 Å (of which 1 S is now 3.42 Å away), and one S atom has moved 0.8 Å away from the defect's site.", "At a charge of 0 the defect can capture an electron from the conduction-band bottom, which frees 0.93 eV. The atoms then move, by 3.8 amu^½ Å in mass-weighted distance, and give 0.48 eV to phonons, so the emission peaks at 0.46 eV. Of that relaxation, 0.13 eV is the correction for the cell's size, mostly for the ions' polarisation beyond it. The motion and its forces are only those within the cell. By the forces that set off that motion, the phonons' mean energy is 21 meV, and so the Huang–Rhys factor is 23. That makes the band 0.24 eV wide at half its height in the cold, and 0.38 eV at 300 K. The two states' parabolas cross 0.11 eV up, which is the classical barrier to capture without light. Any error in HSE06's gap passes into these energies. This capture is at the level (0/−1), 0.89 eV above the valence-band top and 0.93 eV below the conduction-band bottom. That isn't among the levels above, since the state at a charge of 0 misses being stable by 0.14 eV where it comes nearest. In that state, with one unpaired electron and 69% of the atoms' spin on one Te and one S, it has 2 S at 2.42 to 2.47 Å, where Sb had 3 S at 2.54 Å (of which 1 S is now 3.04 Å away). Stiff modes rule the phonons' mean energy, so the Huang–Rhys factor is a lower bound. In our tests in GaN, this method's emission peaks were 0.15 to 0.9 eV too low.", "The levels on the other site are only for information, and are from r²SCAN+rVV10's energies in the first supercell, counted from HSE06's valence-band top. On Sb2 it costs 0.02 eV less in mid-gap, and has (+1/−1) at 1.21 eV.", "With the Fermi level less than 0.51 eV above the valence-band top, or less than 0.27 eV below the conduction-band bottom, its energy is below zero, so it would form until it had pushed the Fermi level back.", "The remaining notes are on the crystal's structure and ground state.", "Only estimates put some other structures of this formula higher, so one may still be lower. They rest partly on a stored DFT result in ABINIT's r²SCAN, shifted by a fit to the scale of our DFT code's r²SCAN+rVV10, and partly on a structure that a learned potential relaxed, and DFT didn't."]}, "run_times": {"this_property": ["Our DFT code, r²SCAN single point, 2 runs (20 atoms): 10 s (20 k-points) and 14 s (90 k-points) on 4 vCPUs.", "Our DFT code, r²SCAN single point with band energies, 6 runs (20 atoms): from 13 s (48 k-points, bands at 4 k-points) to 35 s (20 k-points, bands at 16 k-points) on 4 vCPUs, summing to 2.1 min.", "Our DFT code, HSE06 single point with band energies (20 atoms, 32 k-points, bands at 2 k-points): 1.9 min on 32 vCPUs (AMD EPYC).", "Our DFT code, r²SCAN DFPT Γ-point phonons, permittivity and Born charges with their ground state (20 atoms, 32 k-points, further k-points of its own for the field's response): 2.3 min on 16 vCPUs (AMD EPYC).", "Our DFT code, r²SCAN DFPT Γ-point phonons with their ground state (20 atoms, 126 k-points): 2.0 min on 16 vCPUs (AMD EPYC).", "pydefect, finite-size charge corrections, 35 runs: 2 to 4 s each on 4 vCPUs, summing to 93 s.", "Its runs, timed or not, include those on the perfect crystal, and any on an element, but not those behind its hull of competing phases."]}}